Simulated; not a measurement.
{"formula": "Y2MoCoSi2C", "space_group": "Cm", "property": "plasma frequency and Fermi velocity", "method": {"name": "r²SCAN", "program": "The DFT code and BoltzTraP2 26.3.1", "known_error": "In our tests on 28 metals, its plasma frequencies missed the measured ones by 13% in the median and were mostly too high, most of all in the magnets Fe and FeSn, at 1.7 and 2.6 times the measured."}, "notes": ["BoltzTraP2 interpolated the bands from 514 irreducible k-points. The sums over the Fermi surface are at 300 K, without spin–orbit coupling. The plasma frequency is Drude's, unscreened. All electrons are taken to have one mean free path λ, which isn't calculated. Correlations that make electrons heavier are left out.", "The remaining notes are on the crystal's structure and ground state.", "r²SCAN puts the magnetic metals Cr, Fe and Co too low in energy beside many of their compounds, so one that has been made can seem unstable, most of all where that element is among its competing phases."], "values": {"plasma_frequency_eV": 2.46, "rms_fermi_velocity_1e5_m_per_s": 2.48, "resistivity_times_mean_free_path_1e-16_ohm_m2": 21.3, "lowest_plasma_frequency_eV": 2.3, "highest_plasma_frequency_eV": 2.58, "resistivity_times_mean_free_path_along_best_axis_1e-16_ohm_m2": 19.9, "resistivity_times_mean_free_path_along_worst_axis_1e-16_ohm_m2": 24.3}, "structure": {"cell": {"a": 10.901, "b": 3.885, "c": 6.957, "beta": 128.23}, "sites": [["Y", "2a", 0, 0, 0], ["Y", "2a", 0.1341, 0, 0.5953], ["Mo", "2a", 0.3693, 0, 0.2102], ["Co", "2a", 0.7706, 0, 0.3874], ["Si", "2a", 0.4049, 0, 0.596], ["Si", "2a", 0.7017, 0, 0.9848], ["C", "2a", 0.5762, 0, 0.3048]], "relaxed_in": "r²SCAN", "starting_structure": "a calculated one from the Open Quantum Materials Database"}, "ground_state": {"method": "r²SCAN", "program": "dft", "energy_above_hull_meV_per_atom": 52, "magnetic_order": "none"}, "notes_on_the_results": {"notes": ["The plasma frequency is 2.58 eV along b, 2.48 at 15° from a and 2.30 at 15° from the normal to the ab plane, with a root mean square of 2.46. On their own k-mesh, these sums have 0.62 states per eV and atom at the Fermi level.", "The resistivity times λ is 19.9 × 10⁻¹⁶ Ω m² along b, 20.4 at 11° from a and 24.3 at 11° from the normal to the ab plane, with a harmonic mean of 21.3."]}, "run_times": {"this_property": ["r²SCAN single point with band energies, 3 runs (7 atoms, 360 k-points): from 12 s (bands at 186 k-points) to 14 s (bands at 514 k-points) on 16 vCPUs (AMD EPYC), summing to 39 s.", "BoltzTraP2, band interpolation and Boltzmann transport, 2 runs (7 atoms, 3 bands): 3 s (186 irreducible k-points) and 3 s (514 irreducible k-points) on 4 vCPUs (AMD EPYC).", "Together these used 11 vCPU-minutes."]}}